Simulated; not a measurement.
{"formula": "SrPdAg4", "space_group": "F-43m", "property": "orbital make-up of the electronic states", "method": {"name": "r²SCAN, with Löwdin's projections of the states", "program": "our DFT code", "known_error": "In our tests on 61 crystals, our DFT code and VASP agreed within 0.05 eV on a centre and 1 point on a share nine times in ten, but another choice of orbitals often changes a share by 10 to 60% of itself, and typically moves a centre by 0.1 eV, or by 0.3 for an early metal's d and 0.7 for a metal's p."}, "notes": ["Our DFT code projects the states on free atoms' orbitals, made orthogonal by Löwdin's method, and our own script averages over energy, so counts and shares are approximate.", "A shell's centre is the mean energy of the middle 80% of its filled states, over all its element's atoms, and its marks are the means around their 10% and 90% points. Its count includes its share of the bonds, so a formally empty shell has one too.", "Energies are from the Fermi level, and states are counted down to −12 eV. A shell may have gaps between its marks, so its centre is a mean and needn't be a level. Weight in a distant band can pull a mark far out, and the centre too.", "Densities of states are of both spins, and are converged to about 5%, except beside narrow peaks and in dips. Those at the Fermi level are averaged over about 0.1 eV, so beside a steep edge they take in its tail.", "The empty d shell of Sr is projected on for the shares, and not for the counts.", "The d shell of Sr is wide enough to take in part of the neighbours' states, so its weight at the Fermi level can be too high."], "caution": "Some of these results are doubtful; see the notes after them.", "structure": {"cell": {"a": 7.842}, "sites": [["Sr", "4a", 0, 0, 0], ["Pd", "4c", 0.25, 0.25, 0.25], ["Ag", "16e", 0.6243, 0.6243, 0.6243]], "relaxed_in": "r²SCAN", "starting_structure": "a calculated one from the Alexandria database"}, "values": {"filled_shells": {"Pd 4d": {"electrons_per_atom": 9.7, "centre_eV": -1.8, "lower_mark_eV": -2.8, "upper_mark_eV": -1.3}, "Ag 4d": {"electrons_per_atom": 9.9, "centre_eV": -4.96, "lower_mark_eV": -6.1, "upper_mark_eV": -3.8}}, "states_at_the_fermi_level_per_eV_per_atom": 0.24, "mean_states_per_eV_per_atom_in_ranges_from_the_fermi_level": {"−1.5 to 0 eV": 0.37, "−0.3 to 0 eV": 0.24, "0 to 0.3 eV": 0.27, "0 to 1.5 eV": 0.4}, "shares_at_the_fermi_level_percent": {"Sr 4d": 20, "Pd 4d": 10, "Ag 4d": 8, "the rest": 63}, "states_at_the_fermi_level_per_eV_per_atom_of_its_element": {"Sr 4d": 0.29, "Pd 4d": 0.14, "Ag 4d": 0.027}}, "ground_state": {"method": "r²SCAN", "program": "our DFT code", "energy_above_hull_meV_per_atom": 101, "magnetic_order": "none"}, "notes_on_the_results": {"notes": ["Within 1.5 eV of the Fermi level the density of states, per eV and atom and averaged over about 0.1 eV, is highest (0.92) at the lower end of that range. Within 1.5 eV of the Fermi level it is lowest (0.23) at −0.30 eV.", "The rest of the states lies in shells that aren't named, such as most elements' outer s, or in no orbital, as between the atoms. At the Fermi level it is so large that the named shells are a poor description. Most metals' empty p shells aren't projected on, so their neighbours' counts and shares take in part of that weight.", "The remaining notes are on the crystal's structure and ground state.", "The crystal lies 101 meV per atom above another structure of this formula, one built by analogy with a form of EuPdCu₄, in space group P-6m2."]}, "run_times": {"this_property": ["Our DFT code, r²SCAN single point with density of states, 2 runs (6 atoms, 8×8×8 k-mesh, 15×15×15 k-mesh for the density of states): 31 to 32 s each on 4 vCPUs (AMD EPYC).", "Of these, the runs added for the analysis of the shells (methods run: r²SCAN) used 2.1 vCPU-minutes.", "Of these, the runs added for the analysis of the Fermi level (methods run: r²SCAN) used 2.1 vCPU-minutes.", "A calculation may also rest on runs that weren't added for it."]}}